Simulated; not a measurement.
{"reaction": "Co(acnac)2 → Co(acnac) + acnac", "what": "Loss of acnac from bis(4-methylamino-3-penten-2-onato)cobalt as a radical, in the gas", "ligands": {"acnac": "4-methylamino-3-penten-2-onato"}, "about": "Each species is calculated as one uncharged molecule in vacuum, in its lowest form found, whatever its form in a real solid, liquid or vapour. Molecules are chosen to fill series, and some have never been made.", "series": ["Loss of acnac from M(acnac)2 as a radical, in the gas", "Loss of X from CoX2 as a radical, in the gas"], "method": {"program": "The DFT code, in Gaussian basis sets, with all electrons and scalar relativity (X2C).", "structures": "Shapes, conformers and spins were searched with the learned potential OrbMol-v2. The lowest few of each spin were then relaxed in PBE0-D3(BJ), which also gave the harmonic vibrations. That used x2c-TZVPPall on C and H, and the energies' basis on other atoms.", "energies": "Single points on those structures, each with a search for lower electronic states, in x2c-TZVPPall (quadruple zeta from K on) with added diffuse functions, and with no counterpoise correction. Open shells are unrestricted, and so is a singlet where that lowers it. Each species has the spin that is lowest in ωB97M-V, which is the main method. ωB97M(2) is a double hybrid. Its second-order term can fail badly for a partly filled d shell, above all in the first row.", "thermal_terms": "An ideal gas at 1 bar, of rigid rotors with PBE0-D3(BJ)'s unscaled harmonic vibrations. The entropy of modes under about 100 cm⁻¹ is damped by Grimme's formula. Only one conformer counts, so entropies and free energies of floppy molecules are rough. All the methods share these terms, and the spin–orbit shift.", "charges_and_bond_orders": "Intrinsic charges and spin populations come from the DFT code's own form of intrinsic atomic orbitals, and bond orders are Wiberg–Mayer indices in similar orbitals.", "spin_orbit_coupling": "Only degenerate radicals' first-order lowering is counted, from their PBE0 orbitals, or for a free atom from the DFT code's built-in PBE atom."}, "check_against_measurements": "This reaction counts as unchecked, as the check had too few cases like it. On 30 measured transition metals' bond enthalpies (nearly all to F, Cl or methyl, and none of them to Zr or Hf), ωB97M-V is off by a mean of 18 kJ/mol (4.8%), and passes the marks that were set beforehand.", "check_of_the_search": "Of 139 random reactions that were searched again, with 2.5 times the effort and other random starts, 0 of 263 species and 2 of 32 saddles came out over 4 kJ/mol lower. The largest fall in a barrier was 41 kJ/mol (13%). The reaction enthalpies moved by a mean of 0.1 kJ/mol (0.04%). That leaves out 1 whose repeat hadn't ended.", "doubts": ["Some of these results are doubtful; see the notes after them."], "products_less_reactants": {"enthalpy_at_298_K_kJ_per_mol": {"ωB97M-V": 427.0, "PBE0-D3(BJ)": 429.4, "r²SCAN-D4": 419.6, "ωB97M(2)": 413.5}, "agreement": "The 4 values agree on its sign. They span 16 kJ/mol, or 4% of ωB97M-V's.", "its_parts_kJ_per_mol": {"ωB97M-V electronic energy": 438.8, "spin–orbit shift": 0.0, "PBE0-D3(BJ) zero-point energy": -12.8, "heating to 298 K": 1.0}, "PBE0-D3(BJ)_entropy_at_298_K_J_per_mol_K": 209, "ωB97M-V_Gibbs_energy_at_1_bar_kJ_per_mol": {"298 K": 365, "500 K": 321, "700 K": 278}, "D3(BJ)_dispersion's_part_of_PBE0's_value_kJ_per_mol": 18.2}, "the_broken_bond_in_PBE0-D3(BJ)": {"ligand": "acnac", "binds": "by 2 of its 2 possible donor atoms", "distances_Å": {"Co–N": 1.962, "Co–O": 1.926}, "sum_of_those_bonds'_orders": 0.67, "ligand's_intrinsic_charge_e": -0.65, "ligand's_Bader_charge_e": -0.66, "electronic_energy_to_part_the_unrelaxed_fragments_kJ_per_mol": 511, "their_relaxation_afterwards_kJ_per_mol": {"the rest": -17, "the ligand": -53}}, "ceilings_on_the_rate": {"method": "A rough ceiling, as no path was searched: the equilibrium constant, times the rate at which the two products would rejoin if every collision of hard spheres 5 Å across did so, and at most kT/h. A barrier to rejoining, a change of spin or the need to line up makes the real rate lower, perhaps by powers of ten. It's the forward rate alone, in the high-pressure limit, so a small molecule at a reactor's pressure can be far slower, and a surface far faster. The rates aren't checked against measurements, and an error of 10 kJ/mol changes one 8-fold at 300 °C. The methods share their entropies, whose error can be tenfold too, and isn't in the spread.", "200 °C": {"log10_of_the_rate_per_s": {"ωB97M-V": -26.4, "PBE0-D3(BJ)": -26.7, "r²SCAN-D4": -25.6, "ωB97M(2)": -24.9}, "spread_across_methods_in_powers_of_ten": 1.8, "in_ωB97M-V": {"set_by": "the products' parting", "ΔH_kJ_per_mol": 425, "log10_of_the_prefactor_of_exp(−ΔH/RT)_per_s": 20.6}}, "300 °C": {"log10_of_the_rate_per_s": {"ωB97M-V": -18.2, "PBE0-D3(BJ)": -18.4, "r²SCAN-D4": -17.5, "ωB97M(2)": -16.9}, "spread_across_methods_in_powers_of_ten": 1.4, "in_ωB97M-V": {"set_by": "the products' parting", "ΔH_kJ_per_mol": 424, "log10_of_the_prefactor_of_exp(−ΔH/RT)_per_s": 20.5}}, "400 °C": {"log10_of_the_rate_per_s": {"ωB97M-V": -12.4, "PBE0-D3(BJ)": -12.6, "r²SCAN-D4": -11.8, "ωB97M(2)": -11.3}, "spread_across_methods_in_powers_of_ten": 1.2, "in_ωB97M-V": {"set_by": "the products' parting", "ΔH_kJ_per_mol": 423, "log10_of_the_prefactor_of_exp(−ΔH/RT)_per_s": 20.5}}}, "species": [{"species": "Co(acnac)2", "name": "bis(4-methylamino-3-penten-2-onato)cobalt", "formula": "C12H20CoN2O2", "spin": "quartet", "⟨S²⟩_in_ωB97M-V": 3.76, "spins_tried": ["doublet", "quartet"], "electronic_energies_of_other_low_spins_over_this_one_kJ_per_mol": {"doublet": {"ωB97M-V": 37.0, "PBE0-D3(BJ)": 48.2, "r²SCAN-D4": 12.7, "ωB97M(2)": -7.0}}, "starts_relaxed": {"by the learned potential": 66, "by DFT, until clearly higher": 3}, "in_PBE0-D3(BJ)": {"bonds_to_the_centre": [{"ligand": "acnac", "count": 2, "binds": "by 2 of its 2 possible donor atoms", "distances_Å": {"Co–N": 1.962, "Co–O": 1.926}, "sum_of_those_bonds'_orders": 0.67, "ligand's_intrinsic_charge_e": -0.65}], "angles_degrees": {"N–Co–N": [116], "N–Co–O": [97, 115], "O–Co–O": [118]}, "centre's_charge_e": {"intrinsic": 1.29, "Bader": 1.32}, "centre's_intrinsic_spin_population": 2.67, "dipole_moment_D": 3.0, "highest_filled_level_eV": -5.65, "orbital_gap_eV": 4.98, "zero_point_energy_kJ_per_mol": 805.9, "entropy_at_298_K_J_per_mol_K": 624, "strongest_harmonic_infrared_bands_[cm⁻¹,km/mol]": [[1434, 204], [1461, 212], [1528, 402], [1572, 910], [1636, 573]], "atoms_Å": "Co 0.000 0.000 0.000; C 2.072 2.013 3.173; C 1.167 1.704 2.014; N 1.127 0.485 1.531; C 1.958 -0.542 2.123; C 0.398 2.776 1.507; C -0.502 2.751 0.449; C -1.214 4.016 0.067; O -0.800 1.733 -0.258; H 1.823 1.393 4.038; H 1.995 3.058 3.463; H 3.113 1.798 2.919; H 3.025 -0.309 2.043; H 1.787 -1.482 1.600; H 1.729 -0.703 3.182; H 0.531 3.729 1.999; H -0.942 4.858 0.701; H -2.292 3.853 0.125; H -0.983 4.257 -0.973; C -2.316 -3.607 -0.197; C -1.295 -2.537 -0.459; N -1.276 -1.462 0.292; C -2.240 -1.325 1.362; C -0.398 -2.765 -1.529; C 0.624 -1.935 -1.971; C 1.463 -2.369 -3.138; O 0.941 -0.804 -1.476; H -2.220 -3.996 0.819; H -3.328 -3.206 -0.288; H -2.207 -4.433 -0.895; H -2.158 -2.129 2.102; H -3.271 -1.316 0.992; H -2.068 -0.381 1.877; H -0.527 -3.693 -2.066; H 2.512 -2.401 -2.836; H 1.382 -1.626 -3.934; H 1.170 -3.344 -3.525"}}, {"species": "Co(acnac)", "name": "(4-methylamino-3-penten-2-onato)cobalt", "formula": "C6H10CoNO", "spin": "triplet", "⟨S²⟩_in_ωB97M-V": 2.088, "spins_tried": ["singlet", "triplet", "quintet"], "electronic_energies_of_other_low_spins_over_this_one_kJ_per_mol": {"quintet": {"ωB97M-V": 52.6, "PBE0-D3(BJ)": 33.5, "r²SCAN-D4": 52.4, "ωB97M(2)": 68.9}, "broken-symmetry singlet (a mixture of spins, with ⟨S²⟩ = 0.85 in ωB97M-V)": {"ωB97M-V": 57.1, "PBE0-D3(BJ)": 55.3, "r²SCAN-D4": 51.2, "ωB97M(2)": 40.1}}, "starts_relaxed": {"by the learned potential": 58, "by DFT, until clearly higher": 3}, "in_PBE0-D3(BJ)": {"bonds_to_the_centre": [{"ligand": "acnac", "count": 1, "binds": "by 2 of its 2 possible donor atoms", "distances_Å": {"Co–N": 1.873, "Co–O": 1.869}, "sum_of_those_bonds'_orders": 0.84, "ligand's_intrinsic_charge_e": -0.63}], "angles_degrees": {"N–Co–O": [111]}, "centre's_charge_e": {"intrinsic": 0.63, "Bader": 0.68}, "centre's_intrinsic_spin_population": 1.92, "dipole_moment_D": 2.23, "highest_filled_level_eV": -4.59, "orbital_gap_eV": 3.44, "zero_point_energy_kJ_per_mol": 401.9, "entropy_at_298_K_J_per_mol_K": 429, "strongest_harmonic_infrared_bands_[cm⁻¹,km/mol]": [[1430, 205], [1457, 126], [1512, 169], [1557, 350], [1591, 140]], "atoms_Å": "Co 0.000 0.000 0.000; C 1.607 -3.457 -1.555; C 0.958 -2.120 -1.330; N 0.823 -1.680 -0.089; C 1.299 -2.490 1.012; C 0.535 -1.430 -2.493; C -0.090 -0.191 -2.648; C -0.422 0.282 -4.034; O -0.423 0.616 -1.713; H 1.055 -4.250 -1.045; H 2.623 -3.469 -1.152; H 1.655 -3.697 -2.614; H 1.105 -1.972 1.949; H 0.794 -3.460 1.058; H 2.376 -2.676 0.953; H 0.731 -1.954 -3.418; H 0.073 1.238 -4.218; H -1.497 0.459 -4.108; H -0.123 -0.430 -4.801"}}, {"species": "acnac", "name": "the neutral radical of the 4-methylamino-3-penten-2-onato ligand", "formula": "C6H10NO", "smiles": "C[N]C(C)=CC(C)=O", "spin": "doublet", "⟨S²⟩_in_ωB97M-V": 0.788}], "notes_on_the_results": {"doubts": ["The methods disagree on the spin of Co(acnac)2: the doublet is lower in ωB97M(2). Every value is for the quartet."]}, "run_times": ["search over shapes, conformers and spins, with the learned potential OrbMol-v2, 3 runs (18 to 37 atoms): 53 to 808 s each on 4 vCPUs (AMD EPYC, Intel Xeon).", "PBE0-D3(BJ) relaxations and vibrations, in the DFT code (37 atoms): 3,814 s on 16 vCPUs (AMD EPYC).", "single points in four functionals, with PBE0's charges and bond orders, in the DFT code, 2 runs (37 atoms): 974 to 1,014 s each on 16 vCPUs (AMD EPYC).", "PBE0-D3(BJ) relaxations and vibrations, in the DFT code, 2 runs (18 to 19 atoms): 93 to 1,768 s each on 8 vCPUs (AMD EPYC).", "single points in four functionals, with PBE0's charges and bond orders, in the DFT code, 4 runs (18 to 19 atoms): 47 to 1,477 s each on 8 vCPUs (AMD EPYC).", "PBE0-D3(BJ) single points of the two unrelaxed fragments, in the DFT code (19 atoms): 42 s on 16 vCPUs (AMD EPYC)."]}